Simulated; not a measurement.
{"formula": "ZnSiAsP", "space_group": "Cc", "property": "point defect", "of": {"defect": "P on As's site"}, "method": {"name": "r²SCAN supercell at one k-point, searched from several starting structures in PBEsol, corrected for its size, and set against HSE06's band edges", "program": "VASP 6.6.1, with our DFT code for the band edges and the permittivity, and pydefect 0.10.1 for the correction"}, "notes": ["Charges from +2 to −2 were calculated, in a supercell of 48 atoms whose images lie 10.2 Å apart. There, at one mean-value k-point, away from Γ, VASP relaxed 15 defect structures with PBEsol, and then, with r²SCAN, the best at each charge that the defect held. A relaxation stops, often at its first step in the second functional, once it is predicted to gain under 4 meV more in the first or 8 meV in the second, and that gain is counted. One that runs out of steps may have up to 50 meV left. The size correction (after Kumagai and Oba) uses a static permittivity of 11.8 to 12.0 by axis.", "An electron that might trap itself beside it wasn't sought. Only the nearest neighbours are listed, so longer bonds may be left out.", "The remaining notes are on the crystal's structure and ground state.", "The gap in r²SCAN is typically 20 to 30% too narrow, by our tests."], "caution": "Some of these results are doubtful; see the notes after them.", "structure": {"cell": {"a": 7.771, "b": 7.766, "c": 6.576, "beta": 125.75}, "sites": [["Zn", "4a", 0, 0.1338, 0], ["Si", "4a", 0.0137, 0.3803, 0.4998], ["As", "4a", 0.1403, 0.1307, 0.7499], ["P", "4a", 0.1256, 0.3842, 0.2502]], "relaxed_in": "r²SCAN", "starting_structure": "a calculated one from the Open Quantum Materials Database"}, "values": {"stable_charges": null, "transition_levels": null, "formation_energy_with_fermi_level_at_valence_band_top_eV": null, "formation_energy_with_fermi_level_in_mid_gap_eV": null}, "ground_state": {"method": "r²SCAN", "program": "our DFT code", "energy_above_hull_meV_per_atom": 4, "magnetic_order": "none"}, "notes_on_the_results": {"notes": ["The band edges are HSE06's, by our DFT code, 1.8 eV apart. Aligned by the mean electrostatic potential, HSE06's valence-band top lies 0.27 eV below r²SCAN's, and its conduction-band bottom 0.11 eV above r²SCAN's, whose gap is 1.43 eV with the supercell's settings. Unless it is said below, a deep level stays put while those edges move, so its depth changes by that edge's shift.", "The defect's levels aren't settled, since at a charge of +2 the whole cell rearranged. Started from the same rearrangement, the perfect supercell gains nothing that matters in PBEsol, so the rearrangement is the defect's own, and reaches too far for this cell.", "The study goes on without counting those runs of the defect, so none of the numbers below is settled. That leaves no calculated state at a charge of +2, though one there may be stable. It may lie far lower, so any formation energy below may be far too high, and any charge beyond those that were calculated is a guess. The states that are counted give no level in the gap.", "At a charge of 0, it has 2 Si at 2.28 Å and 2 Zn at 2.38 Å, where As had 2 Si at 2.36 Å and 2 Zn at 2.45 Å.", "Formation energy, not settled: 0.01 eV with the Fermi level in mid-gap (0.01 eV at the valence-band top and 0.01 eV at the conduction-band bottom), under the conditions of growth that favour the defect most, with chemical potentials, counted from the elements at 0 K, of −0.25 eV for P and 0.00 eV for As, in equilibrium with solid ZnSiAs₂ from the Materials Project and solid ZnSiP₂ from the Materials Project. These energies put the crystal 4 meV per atom above its competing phases of other formulas, which is within the functional's error, so it is taken as level with them, which narrows the chemical potentials' range or fixes them.", "At a charge of +2 at least one starting structure didn't settle, or rearranged the whole cell, and is left out.", "These further numbers aren't settled. A state at a charge of +2 isn't counted, since the whole cell rearranged. If it is counted, then by r²SCAN's own states, at +2 and 0, the uncounted state at a charge of +2 misses being stable by 2.36 eV."], "on_the_method": {"known_error": "This sort of defect wasn't checked systematically, but donors' levels deeper than 0.1 eV were 0.4 eV from measured ones on average, and anion vacancies' 0.6 eV; formation energies were 0.5 eV off for Schottky and Frenkel pairs, nearly all in halides, and a like calculation of neutral oxygen vacancies was 0.8 eV off."}}, "run_times": {"this_property": ["Our DFT code, r²SCAN single point (8 atoms, 60 k-points): 10 s on 4 vCPUs (AMD EPYC).", "Our DFT code, HSE06 single point with band energies (8 atoms, 100 k-points, bands at 3 k-points): 83 s on 16 vCPUs (AMD EPYC).", "Our DFT code, r²SCAN single point with band energies (8 atoms, 128 k-points, bands at 4 k-points): 17 s on 4 vCPUs (AMD EPYC).", "Our DFT code, r²SCAN DFPT Γ-point phonons, permittivity and Born charges with their ground state (8 atoms, 128 k-points, 432-point k-mesh for the density and further k-points of its own for the field's response): 75 s on 16 vCPUs (AMD EPYC).", "pydefect, finite-size charge corrections, 13 runs: 2 to 3 s each on 4 vCPUs (AMD EPYC), summing to 27 s.", "Its runs, timed or not, include those on the perfect crystal, and any on an element, but not those behind its hull of competing phases."]}}